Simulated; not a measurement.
{"material": "V₃B₂ on GaN(000-1)", "family": "contacts to nitride semiconductors", "design": {"semiconductor": "GaN", "face": "(000-1)", "contact": "V3B2"}, "name": "V₃B₂ on GaN(000-1)", "semiconductor": "GaN", "semiconductor_face": "(000-1)", "contact": "V3B2", "contact_structure": "relaxed from COD 1510850", "contact_space_group": "P4/mbm", "spin": "none, so any magnetic order is left out", "terminating_element": null, "segregated_element": null, "method": "Periodic cells of alternating semiconductor and contact, each with two interfaces and its own orientation of the contact, which takes the strain. The learned potential PET-MAD chose each cell's endings and arrangement. Our DFT code then relaxed all but the semiconductor's middle in r²SCAN (PAW, 480 eV). A barrier joins r²SCAN's Fermi level to the bulk's HSE06 band edges through the electrostatic potential in that middle, with spin–orbit coupling in the valence edge. It is the named face's, and the interface energy is the mean of that face's and the opposite one's. The interface energy is against the bulk semiconductor and the strained contact, whose strain energy is the learned potential's, at the chemical potentials given, which are in the middle of any range that is left free, and against the pure element for any added atoms. That with no reservoir has each cell at the potentials that favour it least, of those that the two crystals allow. A relaxation has settled once its forces are under 0.12 eV/Å and the next step promises under 0.03 eV, or once they are under 0.35 eV/Å and two steps have gained under 0.03 eV.", "check_against_measurements": {"summary": "This method failed its comparison with measurements on such contacts. Against published electron barriers of 13 contacts on GaN and AlN, it was 1.16 eV off (root mean square), though studies of n-type and p-type layers differ by more than that among themselves. Within one study, the difference between two contacts was 1.00 eV off, which is worse than the 0.42 eV of predicting none. AlGaN₂, BN, most compounds and interface energies are unchecked. That comparison came before the search was made to favour stoichiometric faces, and a rerun of most of its cases was still worse than predicting none. The calculated gaps of GaN and AlN are 3.15 and 5.61 eV, against a measured 3.43 (Liu et al., MRS Proceedings) and 6.02 (Physical Review B 82, 075208, 2010). So these values are this method's, and aren't known to be a real contact's.", "properties": {}}, "notes": ["on this polar face the barrier is rough, as the potential's slope in the semiconductor's middle is followed in a straight line to the face", "every interface is clean and at 0 K; the search lets the outer 3 to 4 Å of each crystal mix, which for a reactive metal can take up most or all of the contact, as that may be only 11 Å thick", "the search is short and can miss the lowest arrangement, and the barriers have no image lowering or band bending", "the k-mesh is shifted to leave out the zone's centre, so states at a band's very edge aren't sampled; a negative barrier means that the Fermi level lies in the band, and its size is rough", "VASP supplied the band edges' small steps from the k-mesh to the true extrema, and the spin–orbit shift", "in choosing the cells, any more or less N than a stoichiometric face has was priced at whichever end of the semiconductor's range of chemical potentials favours it least", "the search could add or remove outer atoms, so the element that meets the contact needn't be the one that usually ends this face"], "caution": "Some of these results are doubtful; see the notes after them.", "electron_barrier_eV": 1.01, "hole_barrier_eV": 2.14, "hse06_band_gap_eV": 3.15, "interface_energy_J_per_m2": 2.02, "interface_energy_with_no_reservoir_J_per_m2": 3.3, "values_are": "means over the cells", "cells_without_a_result": 0, "barrier_standard_error_eV": 0.19, "barrier_standard_error_is": "from the 0.27 eV by which such a contact's cells usually scatter", "chemical_potentials_against_the_elements_eV": {"Ga": -0.65, "N": -0.65, "V": -0.66, "B": -0.99}, "cells": [{"contact_face": "(100)", "contact_strains_percent": [6.1, -3.1], "area_angstrom2": 35.2, "formula": "B16Ga32N36V28", "electron_barrier_eV": 1.01, "hole_barrier_eV": 2.14, "interface_energy_J_per_m2": 2.0, "rough_electron_barrier_at_the_opposite_face_eV": -0.62, "k_mesh": [6, 6, 1], "largest_force_eV_per_angstrom": 0.079, "relaxation_settled": true, "thickest_mixed_layer_angstrom": 0.0, "contact_atoms": 44, "contact_atoms_over_3.6_angstrom_from_the_semiconductors": 24, "structure_from_the_learned_potential": {"lattice_angstrom": [[6.377, 0.0, 0.0], [3.188, 5.523, 0.0], [-3.185, -0.875, 34.252]], "species": ["V", "V", "B", "B", "V", "V", "B", "B", "V", "V", "N", "N", "N", "N", "V", "V", "Ga", "Ga", "N", "N", "Ga", "Ga", "N", "N", "Ga", "Ga", "Ga", "Ga", "N", "N", "N", "N", "Ga", "Ga", "Ga", "Ga", "N", "N", "N", "N", "Ga", "Ga", "Ga", "Ga", "N", "N", "N", "N", "Ga", "Ga", "Ga", "Ga", "N", "N", "N", "N", "Ga", "Ga", "Ga", "Ga", "N", "N", "N", "N", "Ga", "Ga", "Ga", "Ga", "N", "N", "N", "N", "Ga", "Ga", "Ga", "Ga", "N", "N", "N", "N", "V", "V", "V", "V", "B", "B", "V", "V", "B", "B", "V", "V", "V", "V", "B", "B", "V", "V", "B", "B", "V", "V", "V", "V", "B", "B", "V", "V", "B", "B", "V", "V"], "cartesian_positions_angstrom": [[3.191, 0.177, -12.926], [6.38, 0.177, -12.926], [4.785, 1.826, -12.596], [1.597, 1.826, -12.596], [4.782, 3.945, -11.68], [7.97, 3.945, -11.68], [4.785, 0.554, -11.351], [1.597, 0.554, -11.351], [6.379, 2.048, -11.068], [3.19, 2.048, -11.068], [6.377, 3.642, -10.164], [3.189, 3.642, -10.164], [4.78, 1.192, -9.919], [1.591, 1.192, -9.919], [6.377, 5.43, -10.024], [3.189, 5.43, -10.024], [3.19, 3.597, -8.137], [6.379, 3.597, -8.137], [6.378, 5.489, -7.562], [3.189, 5.489, -7.562], [1.596, 0.968, -7.972], [4.784, 0.968, -7.972], [4.784, 2.787, -7.436], [1.596, 2.787, -7.436], [0.001, -0.016, -5.5], [1.596, 2.776, -5.474], [3.19, -0.016, -5.5], [4.784, 2.776, -5.473], [4.783, 0.916, -4.924], [6.378, 3.683, -4.886], [1.595, 0.916, -4.924], [3.19, 3.683, -4.886], [4.783, 0.92, -2.917], [6.377, 3.682, -2.917], [1.594, 0.92, -2.917], [3.188, 3.682, -2.917], [0.0, 0.0, -2.277], [1.594, 2.761, -2.277], [3.188, 0.0, -2.277], [4.783, 2.761, -2.277], [0.0, 0.0, -0.32], [1.594, 2.761, -0.32], [3.188, 0.0, -0.32], [4.783, 2.761, -0.32], [4.783, 0.92, 0.32], [6.377, 3.682, 0.32], [1.594, 0.92, 0.32], [3.188, 3.682, 0.32], [4.783, 0.92, 2.277], [6.377, 3.682, 2.277], [1.594, 0.92, 2.277], [3.188, 3.682, 2.277], [0.0, 0.0, 2.917], [1.594, 2.761, 2.917], [3.188, 0.0, 2.917], [4.783, 2.761, 2.917], [0.001, 0.006, 4.861], [1.595, 2.761, 4.858], [3.189, 0.006, 4.861], [4.783, 2.761, 4.858], [4.783, 0.922, 5.528], [6.377, 3.684, 5.502], [1.594, 0.922, 5.528], [3.188, 3.684, 5.502], [3.188, 3.687, 7.429], [6.377, 3.687, 7.429], [4.782, 0.928, 7.472], [1.594, 0.928, 7.472], [7.97, 2.783, 8.098], [4.782, 2.783, 8.098], [6.376, 5.514, 8.118], [3.188, 5.514, 8.118], [4.784, 2.795, 10.028], [7.973, 2.795, 10.028], [6.376, 5.429, 10.042], [3.188, 5.429, 10.042], [4.782, 0.961, 10.684], [1.593, 0.961, 10.684], [6.378, 3.627, 10.804], [3.19, 3.627, 10.804], [3.197, 1.489, 12.131], [6.385, 1.489, 12.131], [6.382, 3.9, 12.862], [3.194, 3.9, 12.862], [1.6, 2.432, 13.351], [4.789, 2.432, 13.351], [4.788, 0.282, 13.775], [1.6, 0.282, 13.775], [4.787, 3.694, 14.509], [7.976, 3.694, 14.509], [3.194, 2.068, 14.902], [6.382, 2.068, 14.902], [6.381, 4.833, 15.697], [3.193, 4.833, 15.697], [4.787, 0.898, 16.048], [1.599, 0.898, 16.048], [7.976, 3.051, 16.721], [4.787, 3.051, 16.721], [7.976, 5.197, 17.326], [4.787, 5.197, 17.326], [3.193, 1.281, 17.707], [6.382, 1.281, 17.707], [6.381, 4.04, 18.544], [3.193, 4.04, 18.544], [4.787, 2.439, 18.923], [1.599, 2.439, 18.923], [4.788, 0.282, 19.514], [1.6, 0.282, 19.514], [7.976, 3.658, 20.225], [4.788, 3.658, 20.225], [3.194, 2.08, 20.546], [6.382, 2.08, 20.546]]}, "structure_relaxed_in_r2scan": {"lattice_angstrom": [[6.377, 0.0, 0.0], [3.188, 5.523, 0.0], [-3.199, -0.892, 34.342]], "species": ["V", "V", "B", "B", "V", "V", "B", "B", "V", "V", "N", "N", "N", "N", "V", "V", "Ga", "Ga", "N", "N", "Ga", "Ga", "N", "N", "Ga", "Ga", "Ga", "Ga", "N", "N", "N", "N", "Ga", "Ga", "Ga", "Ga", "N", "N", "N", "N", "Ga", "Ga", "Ga", "Ga", "N", "N", "N", "N", "Ga", "Ga", "Ga", "Ga", "N", "N", "N", "N", "Ga", "Ga", "Ga", "Ga", "N", "N", "N", "N", "Ga", "Ga", "Ga", "Ga", "N", "N", "N", "N", "Ga", "Ga", "Ga", "Ga", "N", "N", "N", "N", "V", "V", "V", "V", "B", "B", "V", "V", "B", "B", "V", "V", "V", "V", "B", "B", "V", "V", "B", "B", "V", "V", "V", "V", "B", "B", "V", "V", "B", "B", "V", "V"], "cartesian_positions_angstrom": [[3.176, 0.176, -13.0], [6.364, 0.176, -13.0], [4.787, 1.831, -12.648], [1.598, 1.831, -12.648], [4.79, 3.934, -11.778], [7.978, 3.934, -11.778], [4.769, 0.547, -11.431], [1.581, 0.547, -11.431], [6.386, 2.06, -11.13], [3.198, 2.06, -11.13], [6.393, 3.647, -10.166], [3.204, 3.647, -10.166], [4.772, 1.183, -9.956], [1.583, 1.183, -9.956], [6.346, 5.446, -10.146], [3.157, 5.446, -10.146], [3.193, 3.612, -8.176], [6.381, 3.612, -8.176], [6.378, 5.502, -7.507], [3.19, 5.502, -7.507], [1.594, 0.962, -8.023], [4.783, 0.962, -8.023], [4.786, 2.782, -7.436], [1.598, 2.782, -7.436], [0.003, -0.01, -5.515], [1.598, 2.775, -5.496], [3.191, -0.01, -5.515], [4.787, 2.775, -5.496], [4.786, 0.919, -4.888], [6.381, 3.686, -4.867], [1.597, 0.919, -4.888], [3.192, 3.686, -4.867], [4.783, 0.92, -2.917], [6.377, 3.682, -2.917], [1.594, 0.92, -2.917], [3.188, 3.682, -2.917], [0.0, 0.0, -2.277], [1.594, 2.761, -2.277], [3.188, 0.0, -2.277], [4.783, 2.761, -2.277], [0.0, 0.0, -0.32], [1.594, 2.761, -0.32], [3.188, 0.0, -0.32], [4.783, 2.761, -0.32], [4.783, 0.92, 0.32], [6.377, 3.682, 0.32], [1.594, 0.92, 0.32], [3.188, 3.682, 0.32], [4.783, 0.92, 2.277], [6.377, 3.682, 2.277], [1.594, 0.92, 2.277], [3.188, 3.682, 2.277], [0.0, 0.0, 2.917], [1.594, 2.761, 2.917], [3.188, 0.0, 2.917], [4.783, 2.761, 2.917], [0.005, 0.01, 4.88], [1.599, 2.763, 4.877], [3.194, 0.01, 4.88], [4.787, 2.763, 4.877], [4.788, 0.926, 5.515], [6.382, 3.689, 5.487], [1.6, 0.926, 5.515], [3.193, 3.689, 5.487], [3.192, 3.69, 7.442], [6.381, 3.69, 7.442], [4.788, 0.931, 7.491], [1.6, 0.931, 7.491], [7.975, 2.786, 8.069], [4.786, 2.786, 8.069], [6.383, 5.518, 8.099], [3.195, 5.518, 8.099], [4.787, 2.807, 10.041], [7.976, 2.807, 10.041], [6.392, 5.442, 10.058], [3.203, 5.442, 10.058], [4.798, 0.973, 10.644], [1.61, 0.973, 10.644], [6.381, 3.643, 10.764], [3.193, 3.643, 10.764], [3.182, 1.431, 12.178], [6.371, 1.431, 12.178], [6.365, 3.892, 12.915], [3.177, 3.892, 12.915], [1.593, 2.422, 13.372], [4.781, 2.422, 13.372], [4.794, 0.267, 13.852], [1.606, 0.267, 13.852], [4.771, 3.681, 14.533], [7.959, 3.681, 14.533], [3.184, 2.06, 14.948], [6.373, 2.06, 14.948], [6.368, 4.816, 15.728], [3.18, 4.816, 15.728], [4.771, 0.881, 16.096], [1.583, 0.881, 16.096], [7.967, 3.043, 16.744], [4.778, 3.043, 16.744], [7.973, 5.188, 17.363], [4.784, 5.188, 17.363], [3.183, 1.26, 17.727], [6.371, 1.26, 17.727], [6.379, 4.023, 18.568], [3.191, 4.023, 18.568], [4.786, 2.424, 18.941], [1.597, 2.424, 18.941], [4.772, 0.27, 19.553], [1.583, 0.27, 19.553], [7.955, 3.634, 20.244], [4.767, 3.634, 20.244], [3.174, 2.064, 20.563], [6.362, 2.064, 20.563]]}}, {"contact_face": "(101)", "contact_strains_percent": [-1.1, -3.1], "area_angstrom2": 35.2, "formula": "B18Ga32N37V31", "electron_barrier_eV": 1.01, "hole_barrier_eV": 2.14, "interface_energy_J_per_m2": 2.04, "rough_electron_barrier_at_the_opposite_face_eV": 1.44, "depth_of_the_deepest_atom_whose_bonding_differs_from_the_bulks_angstrom": 5.2, "k_mesh": [6, 4, 1], "largest_force_eV_per_angstrom": 0.112, "relaxation_settled": true, "thickest_mixed_layer_angstrom": 1.2, "contact_atoms": 49, "contact_atoms_over_3.6_angstrom_from_the_semiconductors": 23, "structure_from_the_learned_potential": {"lattice_angstrom": [[4.783, 2.761, 0.0], [-3.188, 5.523, 0.0], [0.111, 2.426, 35.969]], "species": ["V", "V", "B", "V", "B", "V", "V", "B", "B", "V", "V", "N", "N", "V", "N", "V", "Ga", "N", "N", "Ga", "Ga", "N", "N", "Ga", "Ga", "Ga", "Ga", "Ga", "N", "N", "N", "N", "Ga", "Ga", "Ga", "Ga", "N", "N", "N", "N", "Ga", "Ga", "Ga", "Ga", "N", "N", "N", "N", "Ga", "Ga", "Ga", "Ga", "N", "N", "N", "N", "Ga", "Ga", "Ga", "Ga", "N", "N", "N", "N", "Ga", "Ga", "Ga", "Ga", "N", "N", "N", "N", "Ga", "Ga", "Ga", "Ga", "N", "N", "N", "N", "V", "V", "N", "V", "V", "N", "B", "B", "V", "V", "B", "V", "B", "V", "V", "B", "V", "B", "V", "V", "B", "V", "B", "V", "V", "B", "V", "B", "V", "V", "B", "V", "B", "V", "V", "B", "V", "B"], "cartesian_positions_angstrom": [[2.031, 6.142, -13.798], [-0.044, 4.156, -13.509], [-3.487, 5.425, -13.297], [-0.283, 6.611, -13.018], [-1.911, 5.052, -12.568], [2.572, 3.558, -12.566], [0.587, 1.618, -12.055], [1.24, 5.248, -11.878], [0.498, 3.72, -11.586], [-1.522, 3.095, -11.293], [1.174, 7.574, -11.138], [2.369, 1.875, -11.183], [-1.008, 1.233, -10.88], [-0.578, 5.434, -10.777], [1.474, 5.786, -10.234], [1.927, 3.683, -10.189], [-0.435, 3.667, -8.538], [-0.233, 5.434, -7.545], [1.315, 2.671, -8.702], [1.388, 6.285, -8.111], [1.297, 0.669, -8.53], [1.391, 8.165, -7.534], [3.013, 5.394, -7.516], [2.772, 3.416, -7.562], [-1.598, 2.776, -5.521], [-0.05, 5.5, -5.57], [0.011, -0.023, -5.521], [1.62, 2.778, -5.494], [1.564, 6.42, -4.907], [-1.606, 6.442, -4.892], [3.243, 3.71, -4.835], [-0.004, 3.679, -4.895], [1.594, 6.443, -2.917], [-1.594, 6.443, -2.917], [3.188, 3.682, -2.917], [0.0, 3.682, -2.917], [-1.594, 2.761, -2.277], [0.0, 5.522, -2.277], [0.0, 0.0, -2.277], [1.594, 2.761, -2.277], [-1.594, 2.761, -0.32], [0.0, 5.522, -0.32], [0.0, 0.0, -0.32], [1.594, 2.761, -0.32], [1.594, 6.443, 0.32], [-1.594, 6.443, 0.32], [3.188, 3.682, 0.32], [0.0, 3.682, 0.32], [1.594, 6.443, 2.277], [-1.594, 6.443, 2.277], [3.188, 3.682, 2.277], [0.0, 3.682, 2.277], [-1.594, 2.761, 2.917], [0.0, 5.522, 2.917], [0.0, 0.0, 2.917], [1.594, 2.761, 2.917], [-1.592, 2.764, 4.872], [-0.005, 5.525, 4.854], [0.002, 0.008, 4.864], [1.598, 2.761, 4.862], [1.582, 6.446, 5.496], [-1.59, 6.445, 5.525], [3.187, 3.679, 5.514], [0.01, 3.69, 5.511], [1.558, 6.454, 7.425], [0.034, 3.702, 7.453], [3.182, 3.663, 7.459], [-1.583, 6.446, 7.476], [-1.6, 2.785, 7.987], [-3.178, 5.517, 8.093], [1.591, 2.754, 8.156], [0.002, 5.522, 8.178], [3.122, 5.606, 9.851], [-3.169, 5.509, 10.022], [1.617, 2.76, 10.144], [-0.032, 5.518, 10.166], [3.221, 3.749, 10.545], [1.611, 6.452, 10.715], [-0.05, 3.632, 10.784], [-1.627, 6.424, 10.845], [-0.675, 1.912, 11.979], [2.204, 6.571, 12.618], [0.886, 2.498, 13.014], [-1.692, 6.206, 13.008], [0.346, 4.376, 13.077], [2.435, 4.724, 13.124], [4.267, 2.768, 13.323], [0.388, 6.773, 13.782], [-0.6, 2.14, 14.253], [2.22, 2.966, 14.39], [-1.296, 4.266, 14.548], [1.864, 5.442, 14.948], [0.294, 3.904, 15.27], [1.607, 7.924, 15.385], [-0.453, 5.928, 15.741], [3.371, 4.048, 16.048], [0.748, 1.898, 16.311], [2.882, 2.469, 16.556], [-1.281, 3.4, 16.751], [1.474, 4.147, 17.155], [-2.015, 5.431, 17.307], [1.184, 6.637, 17.605], [-0.396, 5.092, 17.902], [4.08, 3.601, 18.105], [2.047, 1.6, 18.481], [2.685, 5.272, 18.664], [0.039, 3.102, 18.964], [2.175, 3.69, 19.262], [-1.971, 4.602, 19.43], [0.778, 5.353, 19.825], [0.476, 1.115, 20.014], [3.682, 2.324, 20.299], [-1.096, 6.288, 20.593], [3.391, 4.819, 20.778], [1.36, 2.805, 21.185], [1.985, 6.484, 21.332], [-0.652, 4.312, 21.65], [1.469, 4.891, 21.917]]}, "structure_relaxed_in_r2scan": {"lattice_angstrom": [[4.783, 2.761, 0.0], [-3.188, 5.523, 0.0], [0.127, 2.414, 36.031]], "species": ["V", "V", "B", "V", "B", "V", "V", "B", "B", "V", "V", "N", "N", "V", "N", "V", "Ga", "N", "N", "Ga", "Ga", "N", "N", "Ga", "Ga", "Ga", "Ga", "Ga", "N", "N", "N", "N", "Ga", "Ga", "Ga", "Ga", "N", "N", "N", "N", "Ga", "Ga", "Ga", "Ga", "N", "N", "N", "N", "Ga", "Ga", "Ga", "Ga", "N", "N", "N", "N", "Ga", "Ga", "Ga", "Ga", "N", "N", "N", "N", "Ga", "Ga", "Ga", "Ga", "N", "N", "N", "N", "Ga", "Ga", "Ga", "Ga", "N", "N", "N", "N", "V", "V", "N", "V", "V", "N", "B", "B", "V", "V", "B", "V", "B", "V", "V", "B", "V", "B", "V", "V", "B", "V", "B", "V", "V", "B", "V", "B", "V", "V", "B", "V", "B", "V", "V", "B", "V", "B"], "cartesian_positions_angstrom": [[2.024, 6.163, -13.825], [-0.046, 4.184, -13.535], [-3.499, 5.436, -13.332], [-0.315, 6.631, -13.043], [-1.918, 5.063, -12.585], [2.568, 3.585, -12.608], [0.546, 1.639, -12.106], [1.218, 5.271, -11.916], [0.486, 3.731, -11.621], [-1.545, 3.112, -11.315], [1.14, 7.572, -11.195], [2.339, 1.927, -11.234], [-1.038, 1.24, -10.929], [-0.604, 5.436, -10.768], [1.441, 5.808, -10.25], [1.874, 3.687, -10.206], [-0.421, 3.676, -8.533], [-0.226, 5.426, -7.546], [1.348, 2.676, -8.757], [1.391, 6.289, -8.077], [1.296, 0.655, -8.561], [1.392, 8.169, -7.545], [3.025, 5.387, -7.531], [2.75, 3.397, -7.552], [-1.593, 2.762, -5.52], [-0.055, 5.495, -5.566], [0.003, -0.016, -5.523], [1.624, 2.777, -5.521], [1.568, 6.42, -4.906], [-1.606, 6.437, -4.879], [3.25, 3.711, -4.812], [-0.006, 3.678, -4.88], [1.594, 6.443, -2.917], [-1.594, 6.443, -2.917], [3.188, 3.682, -2.917], [0.0, 3.682, -2.917], [-1.594, 2.761, -2.277], [0.0, 5.522, -2.277], [0.0, 0.0, -2.277], [1.594, 2.761, -2.277], [-1.594, 2.761, -0.32], [0.0, 5.522, -0.32], [0.0, 0.0, -0.32], [1.594, 2.761, -0.32], [1.594, 6.443, 0.32], [-1.594, 6.443, 0.32], [3.188, 3.682, 0.32], [0.0, 3.682, 0.32], [1.594, 6.443, 2.277], [-1.594, 6.443, 2.277], [3.188, 3.682, 2.277], [0.0, 3.682, 2.277], [-1.594, 2.761, 2.917], [0.0, 5.522, 2.917], [0.0, 0.0, 2.917], [1.594, 2.761, 2.917], [-1.593, 2.757, 4.877], [-0.007, 5.516, 4.86], [0.0, 0.001, 4.867], [1.596, 2.754, 4.867], [1.582, 6.441, 5.486], [-1.592, 6.437, 5.519], [3.188, 3.672, 5.507], [0.01, 3.682, 5.508], [1.556, 6.446, 7.425], [0.035, 3.69, 7.463], [3.184, 3.651, 7.462], [-1.581, 6.433, 7.482], [-1.606, 2.771, 7.969], [-3.179, 5.507, 8.086], [1.598, 2.741, 8.143], [0.005, 5.512, 8.162], [3.117, 5.596, 9.841], [-3.165, 5.516, 10.041], [1.624, 2.74, 10.156], [-0.034, 5.498, 10.184], [3.226, 3.759, 10.55], [1.612, 6.445, 10.716], [-0.054, 3.597, 10.707], [-1.615, 6.41, 10.835], [-0.682, 1.961, 12.003], [2.184, 6.58, 12.626], [0.882, 2.508, 13.005], [-1.712, 6.214, 13.129], [0.398, 4.437, 13.207], [2.476, 4.727, 13.169], [4.259, 2.773, 13.358], [0.396, 6.763, 13.807], [-0.559, 2.155, 14.293], [2.199, 2.958, 14.421], [-1.3, 4.29, 14.594], [1.875, 5.455, 14.983], [0.295, 3.912, 15.314], [1.597, 7.934, 15.41], [-0.454, 5.934, 15.796], [3.368, 4.057, 16.08], [0.743, 1.914, 16.357], [2.878, 2.478, 16.584], [-1.276, 3.409, 16.784], [1.479, 4.158, 17.204], [-2.013, 5.445, 17.331], [1.189, 6.645, 17.635], [-0.398, 5.102, 17.938], [4.076, 3.606, 18.14], [2.048, 1.603, 18.516], [2.692, 5.277, 18.695], [0.042, 3.111, 19.003], [2.174, 3.7, 19.3], [-1.97, 4.612, 19.459], [0.786, 5.364, 19.854], [0.48, 1.123, 20.047], [3.68, 2.333, 20.337], [-1.098, 6.292, 20.635], [3.391, 4.82, 20.805], [1.36, 2.81, 21.217], [1.986, 6.497, 21.369], [-0.646, 4.317, 21.682], [1.473, 4.903, 21.944]]}}], "notes_on_the_results": {"notes": ["in cell 2 one or more of the contact's atoms have at least four N neighbours, as in their nitride, which the mixed layer's thickness can miss; the barrier is that of this reacted interface", "in cells 1 and 2 the two interfaces together hold much more N than the semiconductor's formula gives, as the search could add and remove atoms; a real contact with less N to draw on could have another barrier", "the search could add or remove atoms at the chemical potentials given, as if from a reservoir, and the interface energy includes what that gained; had the two crystals been their only source, with pure elements left over, the same cells would give 3.30 J/m², or less if those elements reacted in turn"]}, "run_times": ["structure search with the learned potential PET-MAD, 2 runs (112 to 118 atoms): 648 to 987 s each on 16 vCPUs (AMD EPYC, Intel Xeon).", "r²SCAN relaxation in our DFT code, 2 runs (112 to 118 atoms): 90 to 101 s each on 16 vCPUs (AMD EPYC).", "r²SCAN single point in our DFT code (112 atoms): 912 s on 16 vCPUs (Intel Xeon).", "r²SCAN single point in our DFT code (118 atoms): 214 s on 16 vCPUs (Intel Xeon)."]}